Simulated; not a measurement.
{"formula": "Y3Cu4Ge4", "space_group": "Immm", "property": "Bader charges", "method": {"name": "r²SCAN, with Bader's analysis of the density", "program": "our DFT code", "known_error": "In our tests on over 100 crystals, our DFT code's and VASP's mean charges of an element differed by 0.01 e in the median, and by about 0.3 e at most, in perchlorates, where our DFT code's match a calculation with all the electrons."}, "notes": ["Sites are numbered by element in the order of the structure's list, and are given only where an element's atoms differ by 0.05 e or more.", "A Bader charge is not an oxidation state: in a salt it's usually smaller, and in an alloy it also counts how the atoms share the space.", "Our own script averages the atoms' charges, and gives any maximum of the density on a bond between two like atoms of a non-metal or metalloid to those atoms.", "Electrons between the atoms, as in an electride, count as an atom's unless the density has a maximum there."], "structure": {"cell": {"a": 4.185, "b": 6.62, "c": 13.892}, "sites": [["Y", "2a", 0, 0, 0], ["Y", "4j", 0.5, 0, 0.3689], ["Cu", "8l", 0, 0.312, 0.3317], ["Ge", "4h", 0, 0.1903, 0.5], ["Ge", "4i", 0, 0, 0.2167]], "relaxed_in": "r²SCAN", "starting_structure": "a calculated one from the Materials Project"}, "values": {"mean_charges_e": {"Y": 1.67, "Cu": -0.25, "Ge": -1.0}, "charges_of_unlike_sites_e": {"Ge1": -1.19, "Ge2": -0.81}, "mean_basin_volumes_Å3": {"Y": 15.2, "Cu": 14.8, "Ge": 22.0}}, "ground_state": {"method": "r²SCAN", "program": "our DFT code", "energy_above_hull_meV_per_atom": 0, "magnetic_order": "none"}, "run_times": {"this_property": ["Our DFT code, r²SCAN single point with Bader charges (11 atoms, 480 k-points): 43 s on 4 vCPUs (AMD EPYC)."]}}